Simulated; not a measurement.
{"formula": "MgF2", "space_group": "P4_2/mnm", "property": "dielectric response", "method": {"name": "r²SCAN perturbation theory, at 0 K", "program": "dft", "known_error": "In our tests against measurements, in r²SCAN, electronic permittivities of main-group and closed-shell compounds were typically 4% too high (65 crystals), and static ones under 20 were 4% off (85, mostly measured at room temperature)."}, "notes": ["The indices and the reflectance, at normal incidence, hold well below the gap and above the vibrations, and the polarisability is by Clausius and Mossotti's relation. A single permittivity is a mean over directions, and the single index and the reflectance follow from the mean electronic permittivity. The principal indices are listed lowest first, and the birefringence is their spread.", "Tensors have x along a and y in the plane of a and b, and a Born tensor is that of the atom at its site's listed position, with a row for each direction of the field.", "The listed frequencies are harmonic, at Γ and transverse, with each degenerate set given once. Stability away from Γ wasn't calculated.", "The remaining notes are on the crystal's structure and ground state.", "The gap of a halide in r²SCAN is typically 25 to 35% too narrow, by our tests."], "values": {"static_permittivity": 5.11, "electronic_permittivity": 1.95, "ionic_permittivity": 3.16, "refractive_index": 1.4, "principal_refractive_indices": [1.393, 1.393, 1.405], "birefringence": 0.012, "reflectance_below_the_gap": 0.027, "electronic_polarisability_Å3_per_formula_unit": 1.87, "static_permittivity_tensor": [[5.36, 0, 0], [0, 5.36, 0], [0, 0, 4.61]], "electronic_permittivity_tensor": [[1.94, 0, 0], [0, 1.94, 0], [0, 0, 1.97]], "born_charges_e": [{"site": "Mg", "mean": 2.01, "tensor": [[1.98, 0.04, 0], [0.04, 1.98, 0], [0, 0, 2.07]]}, {"site": "F", "mean": -1.0, "tensor": [[-0.99, -0.2, 0], [-0.2, -0.99, 0], [0, 0, -1.03]]}], "infrared_active_frequencies_cm-1": [246, 407, 417, 461], "permittivity_that_each_adds": [1.39, 0.88, 0.1, 0.79], "other_optical_frequencies_cm-1": [85, 207, 298, 299, 413, 431, 517], "highest_polar_longitudinal_frequency_cm-1": 623}, "measured": ["The measured highest Raman-active phonon that isn't an LO mode is 515 cm⁻¹, at room temperature, by Raman scattering, on a single crystal (Porto et al., Physical Review, 1967).", "The measured static permittivity is 5.29, at 300 K, by the two-fluid substitution method, on a polycrystal (Fontanella et al., Journal of Applied Physics, 1974).", "The measured static permittivity is 4.83, along c, at 300 K, by the method of substitution, on a single crystal (Fontanella et al., Journal of Applied Physics, 1974).", "The measured static permittivity is 5.5, in the basal plane, at 300 K, by the method of substitution, on a single crystal (Fontanella et al., Journal of Applied Physics, 1974).", "The measured refractive index is 1.39, for visible light polarised along c (assessed by Fleischer et al., U.S. Geological Survey Bulletin 1627, 1984).", "The measured refractive index is 1.378, for visible light polarised in the basal plane (assessed by Fleischer et al., U.S. Geological Survey Bulletin 1627, 1984).", "A measured frequency includes anharmonicity, which a harmonic one leaves out, and a mode that the measurement doesn't see can lie higher.", "A static permittivity can change greatly with temperature where a phonon is soft.", "An index that is measured with visible or near-infrared light lies above its long-wavelength limit, and the more so the nearer the light is to the gap.", "Measured: electronic permittivity 1.9 (rutile).", "Measured: electronic permittivity 1.91 (rutile).", "Measured: highest zone-centre phonon 511.2 cm⁻¹ (rutile, single crystal, 300 K, Raman spectroscopy).", "Measured: refractive index 1.39 (at 500 nm, wavelength approximate).", "Measured: refractive index 1.38 (at 500 nm).", "Measured: refractive index 1.38 (tetragonal, anisotropic).", "Measured: size of the birefringence 0.012 (single crystal, green light, optically positive).", "Measured: size of the birefringence 0.012 (single crystal, at 589.3 nm).", "Measured: static permittivity 5.5.", "Measured: static permittivity 5 (bulk value)."], "structure": {"cell": {"a": 4.622, "c": 3.047}, "sites": [["Mg", "2a", 0, 0, 0], ["F", "4f", 0.3029, 0.3029, 0]], "relaxed_in": "r²SCAN", "starting_structure": "a measured one from the Crystallography Open Database"}, "ground_state": {"method": "r²SCAN", "program": "dft", "energy_above_hull_meV_per_atom": 0, "magnetic_order": "none"}, "notes_on_the_results": {"notes": ["Of the 3.16 that the ions add to the mean permittivity, 1.39 comes from the vibration at 246 cm⁻¹ (kinetic energy 71% F and 29% Mg), 0.88 from that at 407 cm⁻¹ (61% Mg and 39% F) and 0.79 from that at 461 cm⁻¹ (65% F and 35% Mg). The polar vibrations' mean frequency, weighted by what each adds and taken over inverse squares, is 312 cm⁻¹.", "The lowest optical vibration's kinetic energy is 100% F, and the highest one's 100% F.", "The structure's symmetry forbids piezoelectricity."]}, "run_times": {"this_property": ["r²SCAN DFPT Γ-point phonons, permittivity and Born charges with their ground state (6 atoms, 128 k-points): 32 s on 4 vCPUs (Intel Xeon)."]}}